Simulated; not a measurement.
{"formula": "Sr3CdRhO6", "space_group": "R-3c", "property": "relaxed structure and formation energy", "method": {"name": "r²SCAN", "program": "dft", "known_error": "On oxides and halides in our tests, it missed measured formation enthalpies by 0.07 eV per atom and volumes by 1% on average. Its competing phases and elements may have used any of our builds. Put on one zero, their energies agreed within 0.13 meV per atom in nine of ten, but about one magnetic run in fifty ended in another state."}, "notes": ["A learned potential took the relaxation's first steps, and DFT finished it. No distortion of lower symmetry was looked for, except any that an order of spins or orbitals brings, so the crystal may be unstable against one.", "The hull is built from a list of measured and predicted phases of these elements, in the same method. Most of those were relaxed by a learned potential and then loosely by DFT, which in a few left the potential's cell as it was.", "In our tests the cohesive energies of 22 transition metals missed by 0.4 eV per atom on average, and a compound carries its elements' errors in proportion.", "The formation energy is relative to fcc Sr (ferromagnetic in r²SCAN, unlike the real metal; the moments lower that metal by about 8 meV per Sr atom), hcp Cd, fcc Rh and O₂ molecules.", "Our list of phases has no other structure of this formula, so none was compared.", "The calculation leaves out spin–orbit coupling, which is strong on Rh, and can change or remove the moments, and with them the order and any gap.", "r²SCAN can choose the wrong magnetic order, or give one to a crystal that really has none."], "caution": "Some of these results are doubtful; see the notes after them.", "structure": {"cell": {"a": 9.629, "c": 11.569}, "sites": [["Sr", "18e", 0.3639, 0, 0.25], ["Cd", "6a", 0, 0, 0.25], ["Rh", "6b", 0, 0, 0], ["O", "36f", 0.0221, 0.178, 0.3953]], "relaxed_in": "r²SCAN", "before_relaxation": {"source": "a guess, made by putting other elements into another crystal's structure, and relaxing or resizing it with learned potentials", "space_group": "R-3c", "cell": {"a": 9.606, "c": 11.556}, "sites": [["Sr", "18e", 0.3645, 0, 0.25], ["Cd", "6a", 0, 0, 0.25], ["Rh", "6b", 0, 0, 0], ["O", "36f", 0.0216, 0.178, 0.3949]]}}, "values": {"formation_energy_eV_per_atom": -2.232, "energy_above_hull_meV_per_atom": 0, "cohesive_energy_eV_per_atom": 4.86, "band_gap_eV": 0.06, "gap_is_direct": false, "least_direct_gap_eV": 0.15, "density_g_per_cm3": 6.16, "volume_Å3_per_atom": 14.07, "magnetic_order": "ferromagnetic", "kind_of_order_is_decided_in_this_method": true, "net_moment_μB_per_formula_unit": 1.0, "dimensions_of_bonding": 3, "is_polar": false, "nearest_neighbours_Å": {"Rh–O": 2.02, "Cd–O": 2.33, "Sr–O": 2.54}, "neighbours": {"Sr": "8 O (2 at 2.54, 4 at 2.62 and 2 at 2.72 Å)", "Cd": "6 O at 2.33 Å [distorted CdO₆ trigonal prism]", "Rh": "6 O at 2.02 Å [RhO₆ octahedron]", "O": "1 Rh at 2.02 Å, 1 Cd at 2.33 Å and 4 Sr (1 at 2.54, 2 at 2.62 and 1 at 2.72 Å)"}, "shortest_distances_of_other_pairs_Å": {"Cd–Rh": 2.89, "Sr–Rh": 3.22, "Sr–Cd": 3.5, "Sr–Sr": 3.63}, "lowest_mixture_of_other_formulas": [{"formula": "Sr4RhO6", "space_group": "R-3c", "share_of_atoms": 0.5, "formation_energy_eV_per_atom": -2.512, "structure_is_from": "the Materials Project"}, {"formula": "Sr2RhO4", "space_group": "I4_1/acd", "share_of_atoms": 0.318, "formation_energy_eV_per_atom": -2.217, "structure_is_from": "the Materials Project"}, {"formula": "CdO", "space_group": "Fm-3m", "share_of_atoms": 0.182, "formation_energy_eV_per_atom": -1.257, "structure_is_from": "the Materials Project"}], "energy_above_that_mixture_meV_per_atom": -43}, "notes_on_the_results": {"notes": ["Through its 8 O, Sr shares faces with 4 Sr and 2 Rh, edges with 4 Sr and 3 Cd, and corners with 4 Sr, 2 Cd and 2 Rh. Through its 6 O, Cd shares faces with 2 Rh, edges with 9 Sr, and corners with 6 Sr. Through its 6 O, Rh shares faces with 6 Sr and 2 Cd, and corners with 6 Sr.", "The relaxed crystal is itself among the listed phases, one built by analogy with a form of Sr₃CdIrO₆.", "A distortion to a lower symmetry strains the crystal by up to 0.7% and shifts atoms by up to 0.04 Å, which is averaged out in the structure that is given. Before that averaging, Rh has 6 O (4 at 2.01 and 2 at 2.05 Å).", "The band gap is indirect, from a point near k = (0, 0.61, 0.79) to a point near k = (0.21, 0, 0.6). Both edges of the gap belong to the minority spin. The least direct gap within one spin lies at a point near k = (0, 0.59, 0.61). Here k is in the reciprocal axes of the conventional cell.", "Without a U, the gap in r²SCAN of a compound with moments on an open d shell can be several times too narrow."]}, "run_times": {"relaxation_and_ground_state": ["The learned potential PET-MAD, first guess at the structure, which DFT may not use (22 atoms): 12 s on 4 vCPUs (AMD EPYC).", "r²SCAN single point, 3 runs (22 atoms): from 17 s (32 k-points, spin-polarised) to 25 s (108 k-points, light settings) on 4 vCPUs (Intel Xeon), summing to 66 s.", "r²SCAN single point, 16 runs (spin-polarised): from 8 s (22 atoms, 108 k-points, light settings) to 3.3 min (44 atoms, 216 k-points) on 16 vCPUs, summing to 14 min.", "r²SCAN relaxation, 5 runs (spin-polarised): from 19 s (22 atoms, 128 k-points, 5 steps) to 2.9 min (44 atoms, 72 k-points, 10 steps) on 16 vCPUs, summing to 8.2 min.", "r²SCAN single point (22 atoms, 108 k-points, spin-polarised, light settings): 26 s on 16 vCPUs (Intel Xeon).", "r²SCAN single point with band energies, 3 runs (22 atoms, 288 k-points, spin-polarised): from 37 s (bands at 218 k-points) to 56 s (bands at 45 k-points) on 16 vCPUs, summing to 2.4 min.", "Together these used 6.7 vCPU-hours."]}}